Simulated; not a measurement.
{"material": "amorphous Si₆₀Y₄₀ oxynitride with 38% N", "family": "silicate, aluminate and oxynitride glasses", "design": {"Al": 0, "Mg": 0, "Sr": 0, "La": 0, "Y": 40, "Sc": 0, "Ta": 0, "Ti": 0, "nitrogen": 38}, "nominal_atomic_percent": {"Si": 23.88, "Y": 15.92, "O": 37.32, "N": 22.88}, "method": "A learned potential (a NEP fitted to r²SCAN) cooled 16 melts of about 402 atoms from 3994 K at 7 K/ps in LAMMPS. Anions were kept from pairing in the melts, and any percentage of N in the name is of the anions. The densities and neighbours are the potential's, at 300 K, over the 16 that stayed amorphous. The mean coordination counts the anions around a cation, which lie within 2.1 Å of Si and 3 Å of Y, or 0.1 Å more for nitrogen. The neighbours are counted in the same way. The rest are means over small cells, which the potential quenched faster. r²SCAN in the DFT code relaxed the atoms without spin, in a cell whose volume the potential had set, and HSE06 was run on the result. A gap lies between a cell's highest filled and lowest empty levels at Γ, so tail and defect states count. The formation energy is from the elements' crystals and O₂ and N₂ molecules, with no correction. The quench is many orders of magnitude faster than any real melt's, and the glass has no hydrogen or pores, so a deposited film may be denser or lighter. This composition may crystallise, unmix or lose nitrogen when it is really melted.", "check_against_measurements": {"summary": "This method's density was compared with 56 measurements on bulk silicate, aluminate and oxynitride glasses, of which 23 were new after the potential's last refit. It was 4% low on average and 11% low at worst, in the only glass with Ta, and a change between two glasses was off by 3.7% (root mean square). Only one glass had Ti, and every one with nitrogen also had Mg, Sr, Sc, Y or La. The number density is the same quantity over the known mean mass, so it has the same errors. No deposited film was compared, and nor was any gap, formation energy or coordination number.", "properties": {"density": {"bar": "met", "least_change_taken_as_resolved": "8%"}, "number density": {"bar": "met", "least_change_taken_as_resolved": "8%"}}}, "density_g_per_cm3": {"mean": 3.863, "standard_error": 0.006}, "atoms_per_nm3": {"mean": 77.446, "standard_error": 0.12}, "mean_coordination": {"mean": 5.041, "standard_error": 0.011}, "formation_energy_ev_per_atom": {"mean": -2.517, "standard_error": 0.01}, "r2scan_gap_ev": {"mean": 3.492, "standard_error": 0.095}, "hse06_gap_ev": {"mean": 4.362, "standard_error": 0.086}, "each_glass_density_g_per_cm3": [3.864, 3.874, 3.833, 3.844, 3.868, 3.879, 3.894, 3.858, 3.889, 3.87, 3.906, 3.846, 3.838, 3.815, 3.873, 3.853], "neighbours": {"Si": {"O": {"number": 1.904, "distance_angstrom": 1.658}, "N": {"number": 2.1, "distance_angstrom": 1.727}}, "Y": {"O": {"number": 4.479, "distance_angstrom": 2.381}, "N": {"number": 2.119, "distance_angstrom": 2.509}}}, "small_cells": {"asked": 6, "relaxed": 6, "with_hse06": 6, "whose_relaxation_ended_early": 0, "with_crystalline_order": 0}, "run_times": ["a learned potential's quench at 7 K/ps in LAMMPS, 4 melts to a run, 4 runs (402 atoms): 4,050 to 4,111 s each on 4 vCPUs (AMD EPYC).", "a learned potential's quench of 6 small cells in LAMMPS (83 atoms): 381 s on 4 vCPUs (AMD EPYC).", "r²SCAN relaxation, 6 runs (80 to 83 atoms): 24 to 55 s each on 16 vCPUs (AMD EPYC).", "r²SCAN single point, 6 runs (80 to 83 atoms): 4 to 8 s each on 16 vCPUs (AMD EPYC).", "HSE06 single point, 6 runs (80 to 83 atoms): 12 to 21 s each on 16 vCPUs (AMD EPYC)."]}